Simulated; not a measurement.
{"formula": "C26H20N6O12", "space_group": "P-1", "property": "effective masses", "method": {"name": "r²SCAN+rVV10 without spin–orbit coupling or phonons, as the bare bands' conductivity masses, averaged over each edge's carriers at 300 K", "program": "The DFT code and BoltzTraP2 26.3.1"}, "notes": ["A carrier's mass is the harmonic mean over directions.", "The distance to the next band is the least at one k-point, among the states within 0.1 eV of the edge.", "A density-of-states mass gives the effective density of states at 300 K, and can lie under the conductivity mass where a band isn't parabolic.", "Values are capped at 50 mₑ. A heavier mass is only rough, and the interpolation's noise can make it far too light.", "Coordinates of k are in the reciprocal axes of the conventional cell.", "The remaining notes are on the crystal's structure and ground state.", "In a crystal of molecules, the gap in r²SCAN+rVV10 was typically 35 to 45% narrower than by G₀W₀ in our tests."], "structure": {"cell": {"a": 6.478, "b": 8.391, "c": 12.119, "alpha": 89.33, "beta": 77.73, "gamma": 72.01}, "sites": [["C", "2i", 0.0699, 0.06, 0.485], ["C", "2i", 0.0648, 0.7673, 0.4673], ["C", "2i", 0.1067, 0.7288, 0.351], ["C", "2i", 0.1555, 0.6419, 0.5359], ["C", "2i", 0.1799, 0.2452, 0.0658], ["C", "2i", 0.1985, 0.0765, 0.0735], ["C", "2i", 0.2259, 0.3082, 0.9606], ["C", "2i", 0.2279, 0.568, 0.3083], ["C", "2i", 0.2635, 0.9728, 0.9754], ["C", "2i", 0.2728, 0.4823, 0.4886], ["C", "2i", 0.2889, 0.2009, 0.864], ["C", "2i", 0.3113, 0.0297, 0.8665], ["C", "2i", 0.3709, 0.9159, 0.7593], ["H", "2i", 0.0419, 0.8249, 0.2956], ["H", "2i", 0.125, 0.0599, 0.3935], ["H", "2i", 0.1336, 0.6687, 0.6256], ["H", "2i", 0.1296, 0.3255, 0.1421], ["H", "2i", 0.16, 0.0262, 0.1551], ["H", "2i", 0.2163, 0.0159, 0.5219], ["H", "2i", 0.2179, 0.4384, 0.9512], ["H", "2i", 0.2668, 0.5291, 0.2194], ["H", "2i", 0.3411, 0.3781, 0.5376], ["H", "2i", 0.3781, 0.3214, 0.3412], ["O", "2i", 0.2125, 0.9101, 0.7195], ["O", "2i", 0.2648, 0.4314, 0.7559], ["O", "2i", 0.23, 0.7526, 0.0868], ["O", "2i", 0.3457, 0.6982, 0.9065], ["O", "2i", 0.4194, 0.1852, 0.6699], ["O", "2i", 0.4249, 0.16, 0.2752], ["N", "2i", 0.2813, 0.7953, 0.99], ["N", "2i", 0.3049, 0.4492, 0.3774], ["N", "2i", 0.3276, 0.2773, 0.7556]], "relaxed_in": "r²SCAN+rVV10", "starting_structure": "a measured one from the Crystallography Open Database"}, "values": {"electron_mass_mₑ": 15, "electron_masses_by_direction_mₑ": {"at 6° from the normal to the ac plane": 6.0, "at 4° from a": 50, "at 3° from the normal to the ab plane": "over 50"}, "electron_density_of_states_mass_mₑ": 9.8, "effective_density_of_conduction_states_at_300_K_per_cm3": 7.7e+20, "conduction_bottom_at": "zone-boundary point k = (0, 0.5, 0)", "distance_to_the_next_conduction_band_eV": 0.14, "hole_mass_mₑ": 33, "hole_masses_by_direction_mₑ": {"along a": 12, "at 9° from the normal to the ab plane": "over 50", "at 12° from the normal to the ac plane": "over 50"}, "hole_density_of_states_mass_mₑ": 14, "effective_density_of_valence_states_at_300_K_per_cm3": 1.3e+21, "valence_top_at": "zone-boundary point k = (0, 0, 0.5)", "distance_to_the_next_valence_band_eV": 0.03}, "ground_state": {"method": "r²SCAN+rVV10", "program": "dft", "energy_above_hull_meV_per_atom": 422, "magnetic_order": "none"}, "notes_on_the_results": {"notes": ["Electrons, whose edge lies at the zone-boundary point k = (0, 0.5, 0): 5.97 mₑ at 6° from the normal to the ac plane, 49.6 at 4° from a and 140 at 3° from the normal to the ab plane, with a harmonic mean of 15.4. Their density-of-states mass, with all bands and valleys, is 9.84 mₑ. At the edge's own wavevector, the next band lies 0.31 eV higher. Among the states within 0.1 eV of the edge, that vertical distance falls to about 0.14 eV.", "The valence band comes within 0.02 eV of its top at the zone-boundary point k = (0, 0.5, 0) too.", "Holes, whose edge lies at the zone-boundary point k = (0, 0, 0.5): 11.6 mₑ along a, 190 at 9° from the normal to the ab plane and 1400 at 12° from the normal to the ac plane, with a harmonic mean of 32.5. Their band comes within 0.02 eV of that edge at the zone-boundary point k = (0, 0.5, 0), where the gap counts as direct. Their density-of-states mass, with all bands and valleys, is 13.6 mₑ. At the edge's own wavevector, the next band lies 0.18 eV lower. Among the states within 0.1 eV of the edge, that vertical distance falls to about 0.03 eV."], "on_the_method": {"known_error": "We have no test on crystals of molecules or on bands as narrow as its electrons' and holes', whose masses depend strongly on the functional, and whose real carriers often hop as small polarons."}}, "run_times": {"this_property": ["r²SCAN+rVV10 single point with band energies, 4 runs (64 atoms, 18 k-points): from 15 s (bands at 52 k-points) to 1.9 min (bands at 187 k-points) on 16 vCPUs, summing to 4.5 min.", "BoltzTraP2, band interpolation and Boltzmann transport (64 atoms, 8 bands, 203 irreducible k-points): 3 s on 4 vCPUs (AMD EPYC).", "Together these used 72 vCPU-minutes."]}}